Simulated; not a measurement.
{"formula": "Mg3MoN4", "space_group": "Pmn2_1", "property": "point defect", "of": {"defect": "Mo vacancy"}, "method": {"name": "HSE06 supercell at one k-point, with the atoms held where r²SCAN left them after a search in PBEsol, and corrected for its size", "program": "VASP 6.6.1, with our DFT code for the band gap and the permittivities, and pydefect 0.10.1 for the correction", "known_error": "This sort of defect wasn't checked systematically, but donors' levels deeper than 0.1 eV were 0.3 eV from measured ones on average, and anion vacancies' 0.5 eV."}, "notes": ["Charges from +4 to −6 were calculated, in a supercell of 64 atoms whose images lie 10.3 Å apart. There, at one mean-value k-point, away from Γ, VASP relaxed 83 defect structures with PBEsol, and then, with r²SCAN, the best at each charge that the defect held. A relaxation stops, often at its first step in the second functional, once it is predicted to gain under 4 meV more in the first or 8 meV in the second, and that gain is counted. One that runs out of steps may have up to 50 meV left. The size correction (after Kumagai and Oba) uses a static permittivity of 8.6 to 10.8 by axis.", "The remaining notes are on the crystal's structure and ground state.", "The gap in r²SCAN is typically 20 to 30% too narrow, by our tests."], "caution": "Some of these results are doubtful; see the notes after them.", "values": {"host_band_gap_eV": 4.25, "stable_charges": [4, 2, 1, 0, -1, -2], "further_charges_may_be_stable": true, "transition_levels": [{"charges": "+4/+2", "above_valence_band_eV": 0.09, "below_conduction_band_eV": 4.17}, {"charges": "+2/+1", "above_valence_band_eV": 2.07, "below_conduction_band_eV": 2.18}, {"charges": "+1/0", "above_valence_band_eV": 2.65, "below_conduction_band_eV": 1.61}, {"charges": "0/-1", "above_valence_band_eV": 3.48, "below_conduction_band_eV": 0.78}, {"charges": "-1/-2", "above_valence_band_eV": 3.77, "below_conduction_band_eV": 0.49}]}, "structure": {"cell": {"a": 6.726, "b": 5.816, "c": 5.229}, "sites": [["Mg", "2a", 0, 0.1612, 0], ["Mg", "4b", 0.2476, 0.3309, 0.4993], ["Mo", "2a", 0, 0.8293, 0.4906], ["N", "2a", 0, 0.1351, 0.5969], ["N", "2a", 0, 0.8266, 0.1381], ["N", "4b", 0.2305, 0.6774, 0.5976]], "relaxed_in": "r²SCAN", "starting_structure": "a calculated one from the Materials Project"}, "ground_state": {"method": "r²SCAN", "program": "our DFT code", "energy_above_hull_meV_per_atom": 0, "magnetic_order": "none"}, "notes_on_the_results": {"notes": ["VASP then ran HSE06 on ten of the defect's structures and on the perfect cell, with the atoms held. Those are the states that were stable in r²SCAN or might become so, and the hybrid hasn't tested any other charge. The valence-band top is the perfect cell's highest level, moved by r²SCAN's step from its k-point to the true top, and the gap of 4.3 eV is HSE06's by our DFT code.", "As the Fermi level rises through the gap, the defect's charge goes from +4 to +2, then +1, then 0, then −1, then −2. (+4/+2) lies 0.09 eV above the valence-band top and 4.17 eV below the conduction-band bottom. It takes more than one electron at once (negative U), and there the charge +3 lies 0.11 eV higher. (+2/+1) lies 2.07 eV above the valence-band top and 2.18 eV below the conduction-band bottom. (+1/0) lies 2.65 eV above the valence-band top and 1.61 eV below the conduction-band bottom. (0/−1) lies 3.48 eV above the valence-band top and 0.78 eV below the conduction-band bottom. (−1/−2) lies 3.77 eV above the valence-band top and 0.49 eV below the conduction-band bottom.", "Counting from the valence-band top, the study from r²SCAN's energies, in the same gap, has (+3/+2) at 0.08 eV; (+2/+1) at 2.01 eV; (+1/0) at 2.70 eV; (0/−1) at 3.29 eV; (−1/−2) at 3.76 eV.", "At a charge of −2, one N atom nearby moves 2.1 Å, into the empty site, and then has 2 N at 1.36 Å. At a charge of −1, with one unpaired electron and 52% of the atoms' spin on three Mg, two N and one Mo, one N atom nearby moves 2.0 Å, into the empty site, and then has 2 N at 1.33 Å. At a charge of 0, one N atom nearby moves 2.5 Å, into the empty site, and then has 3 N at 1.37 Å. At a charge of +1, with one unpaired electron, one N atom nearby moves 2.5 Å, into the empty site, and then has 3 N at 1.37 Å. At a charge of +2, one N atom nearby moves 2.5 Å, into the empty site, and then has 3 N at 1.37 Å.", "At a charge of −2, HSE06 leaves a force of 1.2 eV/Å, net of any in the perfect cell, on an atom, so that state might gain up to some tenths of an eV by relaxing.", "At a charge of −4 or above, the vacancy's holes can bond the anions around it in many ways. So further starting structures brought those anions together, or moved one towards the empty site. The most promising new structures, if any, were also relaxed in r²SCAN, and count where it finds them clearly lower. A still lower one isn't ruled out. That near the valence-band top, and at so high a charge, (+4/+2) may not lie in the gap at all, given the error of the correction for the cell's size.", "At a charge of 0, +1 and +2 it has in effect become N on Mo's site beside a vacancy of N. No barrier to that change was calculated, so a plain vacancy may persist, with other levels. Only the nearest neighbours are listed, so longer bonds may be left out.", "The study in r²SCAN has these doubts, which the hybrid hasn't tested. With the Fermi level at the conduction-band bottom, Mg on Mo's site and a distant vacancy of Mg together cost 5.1 eV less, so there this vacancy may turn into such a pair.", "HSE06 often makes so wide a gap too narrow, by a few tenths of an eV or, in the widest, by over 2 eV, so levels may lie further from one edge or both than is given, and one just inside the true gap may be missed.", "The remaining notes are on the crystal's structure and ground state.", "Learned potentials relaxed some other structures of this formula and put them higher, and DFT didn't calculate them, so one may still be lower."]}, "run_times": {"this_property": ["Our DFT code, r²SCAN single point (16 atoms, 48 k-points): 7 s on 4 vCPUs (AMD EPYC 9R45).", "Our DFT code, HSE06 single point with band energies (16 atoms, 36 k-points, bands at 6 k-points): 66 s on 16 vCPUs (AMD EPYC).", "Our DFT code, r²SCAN single point with band energies (16 atoms, 108 k-points, bands at 4 k-points): 15 s on 4 vCPUs (AMD EPYC).", "Our DFT code, r²SCAN DFPT Γ-point phonons, permittivity and Born charges with their ground state (16 atoms, 48 k-points, further k-points of its own for the field's response): 91 s on 4 vCPUs (Intel Xeon 6975P-C).", "pydefect, finite-size charge corrections, 102 runs: 2 to 4 s each on 4 vCPUs (AMD EPYC), summing to 4.6 min.", "Its runs, timed or not, include those on the perfect crystal, and the semilocal search for the defect's structures."]}}